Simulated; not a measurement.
{"formula": "Mg(HSeO3)2", "space_group": "P2_1/c", "property": "electronic permittivity and Born charges", "method": {"name": "HSE06 perturbation theory, with the ions held, on the structure from r²SCAN", "program": "dft", "known_error": "In our tests of HSE06 on 19 crystals without moments, the electronic permittivity was typically 2% from the measured one, and at worst 35% too low, but no tested crystal was molecular or hydrogen-bonded."}, "notes": ["The indices and the reflectance, at normal incidence, hold well below the gap and above the vibrations, and the polarisability is by Clausius and Mossotti's relation. A single permittivity is a mean over directions, and the single index and the reflectance follow from the mean electronic permittivity. The principal indices are listed lowest first, and the birefringence is their spread.", "Tensors have x along a and y in the plane of a and b, and a Born tensor is that of the atom at its site's listed position, with a row for each direction of the field. An element's sites are numbered in the structure's order.", "The structure's stability wasn't tested in HSE06.", "The remaining notes are on the crystal's structure and ground state.", "The gap in r²SCAN is typically 20 to 30% too narrow, by our tests."], "structure": {"cell": {"a": 5.575, "b": 5.26, "c": 10.551, "beta": 120.91}, "sites": [["Mg", "2a", 0, 0, 0], ["H", "4e", 0.2965, 0.0394, 0.5273], ["Se", "4e", 0.3226, 0.6825, 0.3349], ["O", "4e", 0.1747, 0.5751, 0.7203], ["O", "4e", 0.2572, 0.7474, 0.4714], ["O", "4e", 0.314, 0.2166, 0.5675]], "relaxed_in": "r²SCAN", "starting_structure": "a measured one from the Crystallography Open Database"}, "values": {"electronic_permittivity": 2.83, "refractive_index": 1.68, "principal_refractive_indices": [1.646, 1.676, 1.721], "birefringence": 0.075, "reflectance_below_the_gap": 0.065, "electronic_polarisability_Å3_per_formula_unit": 12.0, "electronic_permittivity_tensor": [[2.84, 0, 0.07], [0, 2.71, 0], [0.07, 0, 2.93]], "born_charges_e": [{"site": "Mg", "mean": 2.42, "tensor": [[2.67, 0.1, 0.1], [0.02, 1.98, -0.19], [-0.23, 0.3, 2.6]]}, {"site": "H", "mean": 0.72, "tensor": [[0.18, 0.07, -0.04], [-0.07, 1.37, 0.4], [-0.12, 0.77, 0.61]]}, {"site": "Se", "mean": 2.66, "tensor": [[2.77, 0.21, 0.23], [0.36, 2.18, -0.42], [0.28, -0.43, 3.03]]}, {"site": "O1", "mean": -1.52, "tensor": [[-1.1, -0.22, -0.14], [-0.18, -1.52, -0.53], [-0.19, -1.08, -1.93]]}, {"site": "O2", "mean": -1.57, "tensor": [[-1.56, 0.09, 0.54], [-0.16, -1.46, 0.02], [0.56, -0.49, -1.69]]}, {"site": "O3", "mean": -1.5, "tensor": [[-1.62, -0.4, -0.63], [-0.01, -1.56, -0.19], [-0.41, -0.56, -1.32]]}]}, "ground_state": {"method": "r²SCAN", "program": "dft", "energy_above_hull_meV_per_atom": 0, "magnetic_order": "none"}, "run_times": {"this_property": ["HSE06 single point (22 atoms, 12 k-points): 11 s on 16 vCPUs (AMD EPYC).", "HSE06 DFPT permittivity and Born charges with their ground state (22 atoms, 12 k-points, further k-points of its own for the field's response): 58 s on 16 vCPUs (AMD EPYC).", "Together these used 18 vCPU-minutes."]}}